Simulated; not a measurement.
{"formula": "C10H10F4N3NbO", "space_group": "Cc", "property": "spin–orbit splittings at the band edges", "method": {"name": "r²SCAN with spin–orbit coupling", "program": "dft", "known_error": "In our tests on 11 semiconductors with no atom heavier than tellurium, r²SCAN's split-off energies were typically 5% under the measured ones (in Carrier and Wei, arXiv:cond-mat/0403409), while its gaps are usually too narrow, and its spin splittings have had only one test against measurement (Sakano et al., arXiv:1205.3005)."}, "notes": ["The bands, and so the gap, were made self-consistent with spin–orbit coupling, with no atom moved.", "Coordinates of k are in the reciprocal axes of the conventional cell.", "The remaining notes are on the crystal's structure and ground state.", "The gap in r²SCAN+rVV10 is typically 20 to 30% too narrow, by our tests."], "structure": {"cell": {"a": 20.163, "b": 3.96, "c": 14.921, "beta": 108.6}, "sites": [["Nb", "4a", -0.0051, 0.1865, -0.0076], ["C", "4a", 0.101, 0.3873, 0.3101], ["C", "4a", 0.1161, 0.4246, 0.7413], ["C", "4a", 0.1554, 0.2746, 0.3884], ["C", "4a", 0.1864, 0.3555, 0.7535], ["C", "4a", 0.2233, 0.3501, 0.3929], ["C", "4a", 0.2664, 0.0663, 0.6836], ["C", "4a", 0.2746, 0.1288, 0.1093], ["C", "4a", 0.3412, 0.2119, 0.1099], ["C", "4a", 0.3895, 0.0806, 0.7556], ["C", "4a", 0.3998, 0.1081, 0.1843], ["O", "4a", 0.4955, 0.137, -0.0073], ["N", "4a", 0.2024, 0.1621, 0.6855], ["N", "4a", 0.2391, 0.4676, 0.8267], ["N", "4a", 0.3243, 0.1627, 0.754], ["H", "4a", 0.0475, 0.323, 0.3032], ["H", "4a", 0.0754, 0.33, 0.6799], ["H", "4a", 0.1442, 0.1249, 0.4425], ["H", "4a", 0.1608, 0.0689, 0.6321], ["H", "4a", 0.2283, 0.2092, 0.0532], ["H", "4a", 0.268, 0.2602, 0.4501], ["H", "4a", 0.3141, 0.308, 0.8067], ["H", "4a", 0.3486, 0.3592, 0.0524], ["H", "4a", 0.4312, 0.1765, 0.8153], ["H", "4a", 0.4519, 0.1768, 0.186], ["F", "4a", 0.0053, 0.1213, 0.8701], ["F", "4a", 0.0969, 0.1355, 0.046], ["F", "4a", 0.3954, 0.374, 0.4367], ["F", "4a", 0.4893, 0.38, 0.6171]], "relaxed_in": "r²SCAN+rVV10", "starting_structure": "a measured one from the Crystallography Open Database"}, "values": {"r²SCAN_gap_without_the_coupling_eV": 2.91, "r²SCAN_gap_with_the_coupling_eV": 2.91, "valence_top_at": "zone-boundary point k = (0.5, 0.5, 0)", "conduction_bottom_at": "zone-boundary point k = (1, 0, 0)", "valence_spin_splitting_meV": 0, "valence_spin_splitting_coefficient_α_eV_Å": "under 0.05", "conduction_spin_splitting_meV": 0, "conduction_spin_splitting_coefficient_α_eV_Å": "under 0.05"}, "ground_state": {"method": "r²SCAN+rVV10", "program": "dft", "energy_above_hull_meV_per_atom": 167, "magnetic_order": "none"}, "notes_on_the_results": {"notes": ["Without the coupling, neither edge is a threefold level that lies clear of the other bands, so no split-off energy is given.", "Spins at the valence edge: the band's two branches lie within 1 meV of each other. Near the zone-boundary point k = (0.5, 0.5, 0) they have no splitting that is linear in k, or one with a coefficient under 0.05 eV Å.", "Spins at the conduction edge: the band's two branches lie within 1 meV of each other. Near the zone-boundary point k = (1, 0, 0) they have no splitting that is linear in k, or one with a coefficient under 0.05 eV Å. The fit gives about 0.015, which is too small to be resolved here.", "The remaining notes are on the crystal's structure and ground state.", "Its volume ends 6% smaller than in the measured structure from which it began. The calculation leaves out thermal and zero-point expansion."]}, "run_times": {"this_property": ["r²SCAN single point, 2 runs (58 atoms): 15 s (24 k-points) and 36 s (80 k-points) on 16 vCPUs (AMD EPYC).", "r²SCAN single point with band energies, 3 runs (58 atoms, 24 k-points): from 16 s (bands at 10 k-points) to 42 s (bands at 50 k-points) on 16 vCPUs (AMD EPYC), summing to 93 s.", "r²SCAN+SOC single point with band energies (58 atoms, 24 k-points, with a search for the band edges over many further k-points): 2.5 min on 16 vCPUs (AMD EPYC).", "Together these used 78 vCPU-minutes."]}}